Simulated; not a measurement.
{"series": "The hops that limit the travel of guests with a vacancy of N in rock-salt TiN", "what_changes": "the guest", "about": "These values are gathered from the members' own records, and the series may have further members that aren't given here. A pair of members is compared in the methods that have both. The methods disagree on it if two put it in opposite orders, each by more than any stated margin, and it's otherwise too close to tell if one is within that margin. Signs are counted likewise. A percentage is null where the mean size is within the margin. Agreement between methods doesn't show that they're right.", "quantities": [{"quantity": "the migration volume, in Å³", "methods_and_checks": ["Plane-wave PAW DFT, from supercells' stresses, with each method on its own lattice. This kind missed its check against measurements. The main methods missed five measured migration volumes, all small and four of them in metals, by 93% of their mean size on average, and one in its sign. PBEsol came within 15% on average of ten activation volumes of diffusion in Cu, Ag, Au and Al, but those are mostly the vacancy's formation. Five interstitials' anisotropies at rest in bcc metals came within 4% on average, though four were measured only as one range. No compound or saddle's anisotropy was checked. The k-mesh suits the barrier and the migration volume, in which its error mostly cancels, but is coarse for each state's own relaxation volume and dipole. "], "members": [{"member": "As on a site of N paired with a vacancy of N", "note": "The atom that moves most is N.", "PBEsol": 6.5, "r²SCAN": 6.7, "RPBE": 7.1}, {"member": "C on a site of N paired with a vacancy of N", "note": "The atom that moves most is C.", "PBEsol": 4.0, "r²SCAN": 4.0, "RPBE": 4.6}, {"member": "F on a site of N paired with a vacancy of N", "note": "The atom that moves most is N.", "PBEsol": 5.2, "r²SCAN": 5.2, "RPBE": 5.5}, {"member": "O on a site of N paired with a vacancy of N", "note": "The atom that moves most is N.", "PBEsol": 5.9, "r²SCAN": 6.0, "RPBE": 6.5}, {"member": "P on a site of N paired with a vacancy of N", "note": "The atom that moves most is N.", "PBEsol": 6.4, "r²SCAN": 6.6, "RPBE": 7.0}, {"member": "S on a site of N paired with a vacancy of N", "note": "The atom that moves most is S.", "PBEsol": 2.9, "r²SCAN": 2.7, "RPBE": 3.4}], "agreement": {"margin": 0.7, "all methods": {"on_each_member's_sign": {"agree": 6, "disagree": 0}, "on_each_pair's_order": {"agree": 11, "disagree": 0, "too_close_to_tell": 4}}, "r²SCAN against PBEsol": {"on_each_member's_sign": {"agree": 6, "disagree": 0}, "on_each_pair's_order": {"agree": 11, "disagree": 0, "too_close_to_tell": 4}, "mean_difference": 0.05, "mean_absolute_difference_as_percent_of_the_mean_size": 2.3, "mean_absolute_difference_in_changes_between_members_as_percent_of_their_mean_size": 10.4}, "RPBE against PBEsol": {"on_each_member's_sign": {"agree": 6, "disagree": 0}, "on_each_pair's_order": {"agree": 11, "disagree": 0, "too_close_to_tell": 4}, "mean_difference": 0.533, "mean_absolute_difference_as_percent_of_the_mean_size": 10.4, "mean_absolute_difference_in_changes_between_members_as_percent_of_their_mean_size": 6.9}}}]}